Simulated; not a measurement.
{"formula": "K3Er3ZrSe8", "space_group": "R-3m", "property": "relaxed structure and formation energy", "method": {"name": "r²SCAN+rVV10", "program": "our DFT code"}, "notes": ["A learned potential took the relaxation's first steps, and DFT finished it. No distortion of lower symmetry was looked for, except any that an order of spins or orbitals brings, so the crystal may be unstable against one.", "The hull is built from a list of measured and predicted phases of these elements, in the same method. Most of those were relaxed by a learned potential and then loosely by DFT, which in a few left the potential's cell as it was.", "A label such as Se1 counts that element's sites, in the structure's order.", "Our list of phases has no other structure of this formula, so none was compared.", "Er is calculated as trivalent, with its 4f electrons held in the core, so their moment and levels are left out. Its PAW file is pslibrary's, regenerated with an added f projector that was set by agreement with VASP.", "Holding 4f in the core leaves false steps in formation energy from one lanthanide to the next. The energy above the hull mostly cancels these steps. A frozen 4f shell overstates the lanthanides' contraction. In our r²SCAN tests against measured cells, insulators' volumes were typically 2% too large with Pr or Nd and 1 to 2% too small with Dy to Tm, against 0.5% too large with Y, La or Lu.", "The gap in r²SCAN+rVV10 is typically 20 to 30% too narrow, by our tests."], "values": {"formation_energy_eV_per_atom": -1.948, "energy_above_hull_meV_per_atom": 6, "band_gap_eV": 1.69, "gap_is_direct": true, "least_direct_gap_eV": 1.69, "density_g_per_cm3": 5.12, "volume_Å3_per_atom": 29.02, "magnetic_order_without_4f_moments": "none", "dimensions_of_bonding": 3, "is_polar": false, "nearest_neighbours_Å": {"Zr–Se": 2.73, "Er–Se": 2.82, "K–Se": 3.25}, "neighbours": {"K": "6 Se at 3.25 Å [KSe₆ octahedron, angles 74 to 106°]", "Er": "6 Se (2 at 2.82 and 4 at 2.83 Å) [ErSe₆ octahedron, angles 85 to 95°]", "Zr": "6 Se at 2.73 Å [ZrSe₆ octahedron]", "Se1": "3 Er at 2.82 Å and 3 K at 3.25 Å", "Se2": "1 Zr at 2.73 Å, 2 Er at 2.83 Å and 2 K at 3.25 Å"}, "lowest_mixture_of_other_formulas": [{"formula": "KErSe2", "space_group": "R-3m", "share_of_atoms": 0.8, "formation_energy_eV_per_atom": -2.05, "structure_is_by_analogy": true}, {"formula": "ZrSe2", "space_group": "P-3m1", "share_of_atoms": 0.2, "formation_energy_eV_per_atom": -1.57, "structure_is_from": "the Materials Project"}], "energy_above_that_mixture_meV_per_atom": 6}, "structure": {"cell": {"a": 8.092, "c": 23.028}, "sites": [["K", "9d", 0.5, 0, 0.5], ["Er", "9e", 0.5, 0, 0], ["Zr", "3a", 0, 0, 0], ["Se", "6c", 0, 0, 0.2648], ["Se", "18h", 0.1611, 0.8389, 0.0667]], "relaxed_in": "r²SCAN+rVV10", "before_relaxation": {"source": "a calculated one from the Alexandria database", "space_group": "R-3m", "cell": {"a": 8.181, "c": 23.498}, "sites": [["K", "9d", 0.5, 0, 0.5], ["Er", "9e", 0.5, 0, 0], ["Zr", "3a", 0, 0, 0], ["Se", "6c", 0, 0, 0.2656], ["Se", "18h", 0.1607, 0.8393, 0.0657]]}}, "notes_on_the_results": {"notes": ["Through its 6 Se, Er shares edges with 4 Er and 2 Zr. Through its 6 Se, Zr shares edges with 6 Er. That count leaves out K.", "The formation energy is relative to bcc K, hcp Er (taken without spin, though weak 5d moments would lower that metal by about 20 meV per atom in r²SCAN with 4f frozen), ω-Zr (lower in r²SCAN+rVV10 than its usual form) and trigonal Se.", "No moments survive from a start with parallel spins.", "The band gap is direct, at Γ."], "on_the_method": {"known_error": "On compounds with a large volume per atom in our tests, it missed measured formation enthalpies by 0.06 eV per atom and volumes by 1.7% on average. Its competing phases and elements may have used any of our builds. Put on one zero, their energies agreed within 0.13 meV per atom in nine of ten, but about one magnetic run in fifty ended in another state."}}, "run_times": {"relaxation_and_ground_state": ["The learned potential PET-OMat, first guess at the structure, which DFT may not use (15 atoms): 8 s on 4 vCPUs (Intel Xeon).", "Our DFT code, r²SCAN+rVV10 single point, 2 runs (15 atoms): 30 s (108 k-points) and 46 s (25 k-points, spin-polarised) on 4 vCPUs (Intel Xeon).", "Our DFT code, r²SCAN+rVV10 relaxation (15 atoms, 25 k-points, 5 steps): 11 s on 16 vCPUs (Intel Xeon).", "Our DFT code, r²SCAN+rVV10 single point with band energies (15 atoms, 25 k-points, bands at 35 k-points): 22 s on 16 vCPUs (Intel Xeon).", "Our DFT code, r²SCAN+rVV10 single point with band energies (15 atoms, 25 k-points, bands at 3 k-points): 17 s on 4 vCPUs (Intel Xeon).", "Together these used 16 vCPU-minutes."]}}